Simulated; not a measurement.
{"material": "amorphous Si₈₈Zr₁₂ oxynitride with 72% N", "family": "silicate glasses and oxynitrides", "design": {"base": "Si", "second": "Zr", "second_percent": 12, "third": null, "third_percent": 0, "fourth": null, "fourth_percent": 0, "nitrogen": 72}, "nominal_atomic_percent": {"N": 42.86, "O": 16.67, "Si": 35.62, "Zr": 4.86}, "method": "One cell of this glass, which learned potentials quenched from the melt and DFT then relaxed. One cell's values scatter about the glass's. Springs kept the hot anions from pairing. So fast a quench leaves more disorder than a real glass has, and the composition may really crystallise or unmix. VASP then calculated the cells in r²SCAN+rVV10 at one k-point, without spin. A cell counts as relaxed if no force is over 0.15 eV/Å. A learned potential proposes how the ions follow a strain or a field, and directions in which it slides are pinned. That can leave one cell's modulus a fifth too high. The moduli are Voigt's averages, an upper bound. Neighbours are counted within 1.32 times the cation's usual distance to its three nearest anions, and their means are over the cations. The mean bond length averages each kind of bond's median. The formation energy is from the elements' crystals and molecules, whose runs had their own cutoff and k-meshes, with no correction. The electrons' responses are plain r²SCAN's. The spectrum is of independent electrons on a finer mesh, with the empty bands raised by HSE06's shift. Tauc's line is fitted where α is 30,000 to 200,000 per cm, and no gap is given where it ends well below the cells' lowest transitions. The index is at 633 nm, from ε∞ in a finite field, with that spectrum's dispersion.", "check_against_measurements": {"summary": "Against measurements on dense films and bulk glasses of oxides and oxynitrides, this method's mean error, and its root-mean-square error in a change, were: density 1% low and 5% (45 cases); Young's modulus 18% low and 21% (29 cases); index 1% high and 3% (34 cases); dielectric constant κ 3% low and 37% (76 cases); Tauc gap 13% low and 23% (31 cases, and 1 with no value). Over amorphous materials of all sorts, they were 1% high and 2% for 50 bond lengths, and 1% high and 13% for 53 coordination numbers. No formation energy or thermal conductivity was compared.", "properties": {"density": {"bar": "met", "least_change_taken_as_resolved": "12%"}, "Young's modulus": {"bar": "missed, with an error in a change of 21% (23% among films), against a bar of 11% and 64% for predicting no change", "least_change_taken_as_resolved": "26%"}, "refractive index": {"bar": "missed, with an error in a change of 4.1% among films, against a bar of 3.5% and 19% for predicting no change", "least_change_taken_as_resolved": "7%"}, "dielectric constant κ": {"bar": "missed, with an error in a change of 37% (45% among films), against a bar of 15% and 90% for predicting no change", "least_change_taken_as_resolved": "45%"}, "Tauc gap": {"bar": "missed, with an error in a change of 23%, against a bar of 9% and 39% for predicting no change", "least_change_taken_as_resolved": "26%"}, "mean bond length": {"bar": "missed, with an error in a change of 2.7% among films, against a bar of 2% and 22% for predicting no change", "least_change_taken_as_resolved": "4%"}, "mean coordination number": {"bar": "missed, with an error in a change of 13% (15% among films), against a bar of 10% and 69% for predicting no change", "least_change_taken_as_resolved": "17%"}}}, "atoms_in_the_cell": {"N": 42, "O": 17, "Si": 35, "Zr": 5}, "density_g_per_cm3": 3.159, "youngs_modulus_gpa": 161.336, "mean_coordination": 4.2, "mean_bond_length_angstrom": 1.781, "formation_energy_ev_per_atom": -1.588, "static_dielectric_constant": 9.624, "refractive_index": 1.968, "tauc_gap_ev": 4.108, "bulk_modulus_gpa": 120.602, "shear_modulus_gpa": 63.168, "electronic_dielectric_constant": 3.755, "hse06_gap_between_levels_at_gamma_ev": 4.252, "failures": [], "structure_from_the_learned_potential": {"cubic_cell_side_angstrom": 10.667, "positions_angstrom": {"N": [[4.756, 5.585, 5.74], [5.44, 9.827, 3.663], [5.56, 6.318, 10.594], [3.332, 1.093, 3.762], [2.85, 5.625, 0.172], [6.354, 5.107, 1.909], [9.042, 6.595, 5.668], [0.318, 4.739, 4.989], [7.754, 10.643, 5.556], [10.51, 4.329, 10.431], [2.974, 8.05, 10.424], [2.516, 9.472, 4.563], [0.517, 7.434, 4.086], [4.578, 3.589, 0.065], [5.767, 10.549, 0.279], [3.247, 3.395, 5.248], [0.663, 7.605, 6.628], [6.585, 8.19, 1.647], [9.653, 4.785, 7.81], [6.812, 5.875, 4.381], [4.25, 6.795, 2.379], [3.155, 0.124, 9.851], [4.705, 3.592, 7.68], [2.344, 5.351, 6.476], [0.539, 1.096, 9.318], [5.942, 8.088, 6.167], [9.677, 9.813, 7.791], [1.375, 6.158, 8.801], [2.652, 2.835, 9.376], [0.249, 8.16, 9.792], [7.086, 2.497, 6.829], [2.611, 5.178, 3.384], [1.143, 10.039, 0.904], [5.256, 1.446, 8.734], [7.117, 5.518, 7.288], [7.884, 8.476, 4.025], [0.091, 10.087, 5.247], [8.612, 2.874, 4.583], [9.899, 3.918, 2.558], [9.446, 10.466, 10.55], [1.129, 6.858, 1.485], [9.593, 8.456, 1.76]], "O": [[4.905, 1.409, 5.837], [10.463, 1.907, 1.198], [8.456, 1.596, 9.128], [7.049, 3.988, 10.017], [9.517, 1.358, 6.605], [4.453, 6.771, 8.409], [7.541, 10.367, 2.065], [0.661, 2.247, 4.38], [5.076, 9.406, 8.423], [1.827, 3.431, 1.309], [5.482, 3.071, 3.733], [2.266, 1.043, 7.251], [7.43, 2.42, 1.564], [3.792, 9.721, 1.824], [3.084, 8.105, 7.061], [9.114, 6.326, 2.979], [8.971, 7.332, 8.238]], "Si": [[0.153, 4.967, 8.994], [10.374, 9.107, 0.417], [0.155, 3.528, 1.2], [3.721, 10.118, 3.576], [1.073, 8.753, 5.013], [8.675, 6.099, 7.24], [4.364, 2.872, 9.185], [8.163, 6.814, 4.236], [8.113, 1.75, 5.747], [2.151, 1.256, 8.848], [6.65, 9.342, 4.92], [5.739, 6.739, 1.579], [10.659, 6.388, 5.34], [4.843, 10.635, 9.491], [2.074, 6.797, 7.299], [9.408, 10.409, 6.181], [2.753, 9.648, 0.415], [8.027, 8.814, 2.352], [2.835, 3.864, 0.119], [6.239, 6.251, 5.989], [5.913, 4.659, 0.287], [3.828, 4.471, 6.53], [4.061, 6.75, 10.015], [4.314, 2.222, 4.505], [4.7, 8.153, 7.448], [10.487, 7.2, 2.539], [2.697, 6.183, 2.033], [5.511, 2.12, 7.152], [2.03, 4.611, 4.853], [1.517, 6.998, 10.389], [0.28, 0.718, 0.292], [10.287, 8.253, 8.17], [10.209, 3.388, 4.163], [5.764, 9.731, 1.851], [9.659, 0.484, 8.875]], "Zr": [[7.571, 0.974, 0.339], [4.806, 5.092, 3.719], [7.787, 3.819, 2.874], [7.879, 3.717, 8.267], [1.765, 0.855, 5.257]]}}, "structure_relaxed_by_dft": {"cubic_cell_side_angstrom": 10.652, "positions_angstrom": {"N": [[4.754, 5.516, 5.693], [5.425, 9.828, 3.658], [5.553, 6.327, 10.557], [3.286, 1.07, 3.75], [2.847, 5.6, 0.171], [6.347, 5.14, 1.894], [9.025, 6.57, 5.664], [0.328, 4.701, 5.015], [7.743, 10.646, 5.538], [10.541, 4.297, 10.418], [2.964, 8.029, 10.419], [2.503, 9.426, 4.552], [0.506, 7.385, 4.089], [4.587, 3.591, 0.058], [5.773, 10.595, 0.302], [3.16, 3.332, 5.306], [0.647, 7.602, 6.627], [6.568, 8.223, 1.633], [9.631, 4.786, 7.808], [6.802, 5.876, 4.37], [4.234, 6.803, 2.362], [3.161, 0.126, 9.847], [4.714, 3.59, 7.667], [2.346, 5.368, 6.468], [0.542, 1.09, 9.333], [5.908, 8.069, 6.154], [9.666, 9.822, 7.785], [1.378, 6.138, 8.793], [2.665, 2.819, 9.348], [0.238, 8.13, 9.783], [7.082, 2.503, 6.784], [2.635, 5.127, 3.371], [1.145, 10.0, 0.924], [5.257, 1.438, 8.701], [7.088, 5.507, 7.281], [7.861, 8.478, 4.015], [0.082, 10.049, 5.231], [8.601, 2.91, 4.527], [9.981, 3.962, 2.554], [9.436, 10.443, 10.56], [1.116, 6.816, 1.485], [9.573, 8.421, 1.773]], "O": [[4.894, 1.414, 5.807], [10.447, 1.896, 1.225], [8.443, 1.59, 9.128], [7.06, 3.99, 10.012], [9.523, 1.396, 6.533], [4.411, 6.736, 8.373], [7.559, 10.399, 2.081], [0.648, 2.197, 4.312], [5.085, 9.367, 8.462], [1.871, 3.363, 1.312], [5.367, 3.072, 3.683], [2.253, 0.989, 7.246], [7.468, 2.512, 1.594], [3.802, 9.711, 1.812], [3.063, 8.133, 7.079], [9.067, 6.289, 2.976], [8.939, 7.339, 8.218]], "Si": [[0.159, 4.949, 8.979], [10.357, 9.074, 0.43], [0.206, 3.507, 1.204], [3.701, 10.089, 3.58], [1.063, 8.715, 5.009], [8.643, 6.094, 7.237], [4.377, 2.866, 9.167], [8.144, 6.827, 4.247], [8.104, 1.772, 5.686], [2.15, 1.235, 8.843], [6.632, 9.345, 4.916], [5.722, 6.772, 1.55], [10.641, 6.351, 5.358], [4.853, 10.63, 9.493], [2.071, 6.802, 7.304], [9.399, 10.417, 6.17], [2.749, 9.627, 0.41], [8.012, 8.83, 2.348], [2.845, 3.84, 0.109], [6.208, 6.228, 5.98], [5.916, 4.669, 0.279], [3.803, 4.449, 6.527], [4.041, 6.727, 9.991], [4.242, 2.215, 4.49], [4.686, 8.147, 7.449], [10.463, 7.154, 2.539], [2.693, 6.15, 2.029], [5.511, 2.116, 7.12], [2.031, 4.589, 4.846], [1.506, 6.975, 10.38], [0.289, 0.705, 0.325], [10.265, 8.252, 8.159], [10.223, 3.375, 4.148], [5.73, 9.752, 1.849], [9.647, 0.474, 8.902]], "Zr": [[7.586, 1.027, 0.395], [4.833, 5.089, 3.669], [7.887, 3.963, 2.841], [7.856, 3.709, 8.239], [1.737, 0.847, 5.256]]}}, "run_times": ["melt and quench on the learned potential PET-MAD-S 1.6 (with VASP's single points, to correct its pressure), 6 runs (99 to 101 atoms): 5,635 to 5,895 s each on 4 vCPUs (AMD EPYC).", "r²SCAN+rVV10 relaxation in VASP, 6 runs (99 to 101 atoms): 230 to 672 s each on 16 vCPUs (AMD EPYC, Intel Xeon).", "r²SCAN response to a field in VASP, 4 runs (99 to 101 atoms): 938 to 2,316 s each on 16 vCPUs (AMD EPYC, Intel Xeon).", "r²SCAN+rVV10 force constants in VASP, 4 runs (99 to 101 atoms): 385 to 615 s each on 16 vCPUs (AMD EPYC, Intel Xeon).", "r²SCAN+rVV10 elastic constants in VASP, 6 runs (99 to 101 atoms): 625 to 1,372 s each on 16 vCPUs (AMD EPYC, Intel Xeon).", "HSE06 levels in VASP, 4 runs (99 to 101 atoms): 150 to 172 s each on 16 vCPUs (AMD EPYC).", "r²SCAN optical spectrum in VASP, 4 runs (99 to 101 atoms): 312 to 1,269 s each on 16 vCPUs (AMD EPYC, Intel Xeon)."]}